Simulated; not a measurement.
{"formula": "C28H46Pb", "space_group": "P-1", "property": "electric field gradients and quadrupole couplings", "method": {"name": "r²SCAN+rVV10", "program": "dft", "known_error": "In our tests on 74 crystals, 83 quadrupole couplings of various elements lay typically 10% from the measured ones, and within 25% four times in five, though small ones can be far off."}, "notes": ["The gradients are for atoms at rest. Vzz is the tensor's principal value of largest size. A coupling is the size of eQVzz/h, for the isotope's tabulated quadrupole moment Q (Stone, IAEA, INDC(NDS)-0833, 2021). A site's number counts its element's sites in the structure's order.", "Spin–orbit coupling is left out, which can move the gradients at and beside Pb. In our tests it moved some heavy elements' by next to nothing, and Bi's in Bi₂Se₃ by over half.", "We haven't compared a gradient at Pb with measurement, so the known error doesn't cover it.", "Our tests had no ²H. Where water or a CH₃, NH₃ or NH₄ group turns, a measured coupling is an average, and can be far smaller.", "The remaining notes are on the crystal's structure and ground state.", "In a crystal of molecules, the gap in r²SCAN+rVV10 was typically 35 to 45% narrower than by G₀W₀ in our tests.", "With spin–orbit coupling a gap in r²SCAN+rVV10 is usually too narrow, so it needn't be nearer the real one than the gap without."], "structure": {"cell": {"a": 8.266, "b": 9.324, "c": 9.49, "alpha": 74.48, "beta": 85.64, "gamma": 63.42}, "sites": [["Pb", "1a", 0, 0, 0], ["C", "2i", 0.0198, 0.2439, 0.25], ["C", "2i", 0.0666, 0.5969, 0.6975], ["C", "2i", 0.1152, 0.7633, 0.8421], ["C", "2i", 0.1723, 0.6702, 0.9898], ["C", "2i", 0.1914, 0.2316, 0.17], ["C", "2i", 0.219, 0.8534, 0.7954], ["C", "2i", 0.21, 0.9652, 0.6458], ["C", "2i", 0.2549, 0.1059, 0.6509], ["C", "2i", 0.3029, 0.5782, 0.3053], ["C", "2i", 0.3119, 0.6993, 0.0353], ["C", "2i", 0.3395, 0.813, 0.9146], ["C", "2i", 0.3372, 0.8648, 0.5447], ["C", "2i", 0.4162, 0.6201, 0.1811], ["C", "2i", 0.4919, 0.729, 0.2174], ["H", "2i", 0.0274, 0.4071, 0.3748], ["H", "2i", 0.0589, 0.1383, 0.3473], ["H", "2i", 0.1072, 0.4873, 0.791], ["H", "2i", 0.0711, 0.0214, 0.5986], ["H", "2i", 0.1194, 0.5885, 0.0562], ["H", "2i", 0.1601, 0.3337, 0.0709], ["H", "2i", 0.1877, 0.5874, 0.6381], ["H", "2i", 0.1636, 0.1832, 0.7191], ["H", "2i", 0.1869, 0.6913, 0.3197], ["H", "2i", 0.2508, 0.4965, 0.2847], ["H", "2i", 0.2453, 0.1859, 0.541], ["H", "2i", 0.2602, 0.1156, 0.1369], ["H", "2i", 0.2871, 0.2375, 0.2391], ["H", "2i", 0.3002, 0.7707, 0.5305], ["H", "2i", 0.3351, 0.9453, 0.4367], ["H", "2i", 0.3842, 0.5154, 0.4086], ["H", "2i", 0.3932, 0.0567, 0.695], ["H", "2i", 0.3811, 0.8486, 0.2232], ["H", "2i", 0.4367, 0.8613, 0.9133], ["H", "2i", 0.4169, 0.2469, 0.8646], ["H", "2i", 0.4331, 0.3291, 0.6767], ["H", "2i", 0.4763, 0.801, 0.5912], ["H", "2i", 0.5314, 0.5026, 0.1733]], "relaxed_in": "r²SCAN+rVV10", "starting_structure": "a measured one from the Crystallography Open Database"}, "values": {"sites": {"Pb": {"Vzz_1e21_V_per_m2": 22.3, "asymmetry": 0.57}, "C1": {"Vzz_1e21_V_per_m2": -0.56, "asymmetry": 0.1}, "C2": {"Vzz_1e21_V_per_m2": 0.55, "asymmetry": 0.26}, "C3": {"Vzz_1e21_V_per_m2": 1.75, "asymmetry": 0.14}, "C4": {"Vzz_1e21_V_per_m2": 1.54, "asymmetry": 0.09}, "C5": {"Vzz_1e21_V_per_m2": 0.38, "asymmetry": 0.14}, "C6": {"Vzz_1e21_V_per_m2": 1.76, "asymmetry": 0.16}, "C7": {"Vzz_1e21_V_per_m2": -0.4, "asymmetry": 0.11}, "C8": {"Vzz_1e21_V_per_m2": 0.43, "asymmetry": 0.21}, "C9": {"Vzz_1e21_V_per_m2": 0.39, "asymmetry": 0.52}, "C10": {"Vzz_1e21_V_per_m2": 2.16, "asymmetry": 0.08}, "C11": {"Vzz_1e21_V_per_m2": 1.54, "asymmetry": 0.05}, "C12": {"Vzz_1e21_V_per_m2": 0.49, "asymmetry": 0.04}, "C13": {"Vzz_1e21_V_per_m2": -0.7, "asymmetry": 0.37}, "C14": {"Vzz_1e21_V_per_m2": 0.38, "asymmetry": 0.24}, "H1": {"Vzz_1e21_V_per_m2": 2.8, "asymmetry": 0.02, "Vzz_axis": "towards a neighbouring C", "isotope": "2H", "quadrupole_coupling_size_MHz": 0.193, "highest_NQR_line_MHz": 0.146}, "H2": {"Vzz_1e21_V_per_m2": 2.71, "asymmetry": 0.01, "Vzz_axis": "towards a neighbouring C", "isotope": "2H", "quadrupole_coupling_size_MHz": 0.187, "highest_NQR_line_MHz": 0.141}, "H3": {"Vzz_1e21_V_per_m2": 2.8, "asymmetry": 0.03, "Vzz_axis": "towards a neighbouring C", "isotope": "2H", "quadrupole_coupling_size_MHz": 0.194, "highest_NQR_line_MHz": 0.146}, "H4": {"Vzz_1e21_V_per_m2": 2.67, "asymmetry": 0.01, "Vzz_axis": "towards a neighbouring C", "isotope": "2H", "quadrupole_coupling_size_MHz": 0.185, "highest_NQR_line_MHz": 0.139}, "H5": {"Vzz_1e21_V_per_m2": 3.02, "asymmetry": 0.08, "Vzz_axis": "towards a neighbouring C", "isotope": "2H", "quadrupole_coupling_size_MHz": 0.209, "highest_NQR_line_MHz": 0.161}, "H6": {"Vzz_1e21_V_per_m2": 2.8, "asymmetry": 0.02, "Vzz_axis": "towards a neighbouring C", "isotope": "2H", "quadrupole_coupling_size_MHz": 0.194, "highest_NQR_line_MHz": 0.146}, "H7": {"Vzz_1e21_V_per_m2": 2.84, "asymmetry": 0.03, "Vzz_axis": "towards a neighbouring C", "isotope": "2H", "quadrupole_coupling_size_MHz": 0.196, "highest_NQR_line_MHz": 0.149}, "H8": {"Vzz_1e21_V_per_m2": 2.79, "asymmetry": 0.03, "Vzz_axis": "towards a neighbouring C", "isotope": "2H", "quadrupole_coupling_size_MHz": 0.193, "highest_NQR_line_MHz": 0.146}, "H9": {"Vzz_1e21_V_per_m2": 2.77, "asymmetry": 0.02, "Vzz_axis": "towards a neighbouring C", "isotope": "2H", "quadrupole_coupling_size_MHz": 0.191, "highest_NQR_line_MHz": 0.145}, "H10": {"Vzz_1e21_V_per_m2": 2.84, "asymmetry": 0.02, "Vzz_axis": "towards a neighbouring C", "isotope": "2H", "quadrupole_coupling_size_MHz": 0.196, "highest_NQR_line_MHz": 0.148}, "H11": {"Vzz_1e21_V_per_m2": 2.82, "asymmetry": 0.03, "Vzz_axis": "towards a neighbouring C", "isotope": "2H", "quadrupole_coupling_size_MHz": 0.195, "highest_NQR_line_MHz": 0.147}, "H12": {"Vzz_1e21_V_per_m2": 2.8, "asymmetry": 0.03, "Vzz_axis": "towards a neighbouring C", "isotope": "2H", "quadrupole_coupling_size_MHz": 0.193, "highest_NQR_line_MHz": 0.146}, "H13": {"Vzz_1e21_V_per_m2": 2.79, "asymmetry": 0.02, "Vzz_axis": "towards a neighbouring C", "isotope": "2H", "quadrupole_coupling_size_MHz": 0.193, "highest_NQR_line_MHz": 0.146}, "H14": {"Vzz_1e21_V_per_m2": 2.83, "asymmetry": 0.02, "Vzz_axis": "towards a neighbouring C", "isotope": "2H", "quadrupole_coupling_size_MHz": 0.195, "highest_NQR_line_MHz": 0.148}, "H15": {"Vzz_1e21_V_per_m2": 2.81, "asymmetry": 0.03, "Vzz_axis": "towards a neighbouring C", "isotope": "2H", "quadrupole_coupling_size_MHz": 0.194, "highest_NQR_line_MHz": 0.147}, "H16": {"Vzz_1e21_V_per_m2": 2.81, "asymmetry": 0.02, "Vzz_axis": "towards a neighbouring C", "isotope": "2H", "quadrupole_coupling_size_MHz": 0.194, "highest_NQR_line_MHz": 0.147}, "H17": {"Vzz_1e21_V_per_m2": 2.81, "asymmetry": 0.02, "Vzz_axis": "towards a neighbouring C", "isotope": "2H", "quadrupole_coupling_size_MHz": 0.194, "highest_NQR_line_MHz": 0.147}, "H18": {"Vzz_1e21_V_per_m2": 2.81, "asymmetry": 0.03, "Vzz_axis": "towards a neighbouring C", "isotope": "2H", "quadrupole_coupling_size_MHz": 0.194, "highest_NQR_line_MHz": 0.147}, "H19": {"Vzz_1e21_V_per_m2": 3.02, "asymmetry": 0.08, "Vzz_axis": "towards a neighbouring C", "isotope": "2H", "quadrupole_coupling_size_MHz": 0.209, "highest_NQR_line_MHz": 0.161}, "H20": {"Vzz_1e21_V_per_m2": 2.82, "asymmetry": 0.01, "Vzz_axis": "towards a neighbouring C", "isotope": "2H", "quadrupole_coupling_size_MHz": 0.195, "highest_NQR_line_MHz": 0.147}, "H21": {"Vzz_1e21_V_per_m2": 2.82, "asymmetry": 0.03, "Vzz_axis": "towards a neighbouring C", "isotope": "2H", "quadrupole_coupling_size_MHz": 0.195, "highest_NQR_line_MHz": 0.147}, "H22": {"Vzz_1e21_V_per_m2": 2.81, "asymmetry": 0.03, "Vzz_axis": "towards a neighbouring C", "isotope": "2H", "quadrupole_coupling_size_MHz": 0.194, "highest_NQR_line_MHz": 0.147}, "H23": {"Vzz_1e21_V_per_m2": 2.59, "asymmetry": 0.0, "Vzz_axis": "towards a neighbouring C", "isotope": "2H", "quadrupole_coupling_size_MHz": 0.179, "highest_NQR_line_MHz": 0.134}}}, "ground_state": {"method": "r²SCAN+rVV10", "program": "dft", "energy_above_hull_meV_per_atom": 84, "magnetic_order": "none"}, "notes_on_the_results": {"notes": ["The remaining notes are on the crystal's structure and ground state.", "Its volume ends 5% smaller than in the measured structure from which it began. The calculation leaves out thermal and zero-point expansion."]}, "run_times": {"this_property": ["r²SCAN+rVV10 single point with electric field gradients (75 atoms, 64 k-points): 33 s on 16 vCPUs (Intel Xeon)."]}}